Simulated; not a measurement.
{"material": "amorphous Si₄₉Y₄₂Ti₉ oxynitride with 14% N", "family": "silicate, aluminate and oxynitride glasses", "design": {"Al": 0, "Mg": 0, "Sr": 0, "La": 0, "Y": 42, "Sc": 0, "Ta": 0, "Ti": 9, "nitrogen": 14}, "nominal_atomic_percent": {"Si": 18.33, "Y": 15.71, "Ti": 3.37, "O": 53.83, "N": 8.76}, "method": "A learned potential (a NEP fitted to r²SCAN) cooled 16 melts of about 400 atoms from 3780 K at 7 K/ps in LAMMPS. Anions were kept from pairing in the melts, and any percentage of N in the name is of the anions. The densities and neighbours are the potential's, at 300 K, over the 16 that stayed amorphous. The mean coordination counts the anions around a cation, which lie within 2.1 Å of Si, 2.55 Å of Ti and 3 Å of Y, or 0.1 Å more for nitrogen. The neighbours are counted in the same way. The rest are means over small cells, which the potential quenched faster. r²SCAN in the DFT code relaxed the atoms without spin, in a cell whose volume the potential had set, and HSE06 was run on the result. A gap lies between a cell's highest filled and lowest empty levels at Γ, so tail and defect states count. The formation energy is from the elements' crystals and O₂ and N₂ molecules, with no correction. The quench is many orders of magnitude faster than any real melt's, and the glass has no hydrogen or pores, so a deposited film may be denser or lighter. This composition may crystallise, unmix or lose nitrogen when it is really melted.", "check_against_measurements": {"summary": "This method's density was compared with 56 measurements on bulk silicate, aluminate and oxynitride glasses, of which 23 were new after the potential's last refit. It was 4% low on average and 11% low at worst, in the only glass with Ta, and a change between two glasses was off by 3.7% (root mean square). Only one glass had Ti, and every one with nitrogen also had Mg, Sr, Sc, Y or La. The number density is the same quantity over the known mean mass, so it has the same errors. No deposited film was compared, and nor was any gap, formation energy or coordination number.", "properties": {"density": {"bar": "met", "least_change_taken_as_resolved": "8%"}, "number density": {"bar": "met", "least_change_taken_as_resolved": "8%"}}}, "density_g_per_cm3": {"mean": 3.823, "standard_error": 0.013}, "atoms_per_nm3": {"mean": 75.299, "standard_error": 0.239}, "mean_coordination": {"mean": 5.206, "standard_error": 0.014}, "formation_energy_ev_per_atom": {"mean": -3.041, "standard_error": 0.013}, "r2scan_gap_ev": {"mean": 2.678, "standard_error": 0.126}, "hse06_gap_ev": {"mean": 3.81, "standard_error": 0.141}, "each_glass_density_g_per_cm3": [3.86, 3.781, 3.903, 3.756, 3.858, 3.794, 3.705, 3.881, 3.828, 3.826, 3.835, 3.807, 3.791, 3.883, 3.851, 3.804], "neighbours": {"Si": {"O": {"number": 3.093, "distance_angstrom": 1.642}, "N": {"number": 0.91, "distance_angstrom": 1.712}}, "Ti": {"O": {"number": 4.005, "distance_angstrom": 1.954}, "N": {"number": 0.954, "distance_angstrom": 1.976}}, "Y": {"O": {"number": 5.937, "distance_angstrom": 2.373}, "N": {"number": 0.725, "distance_angstrom": 2.509}}}, "small_cells": {"asked": 6, "relaxed": 6, "with_hse06": 6, "whose_relaxation_ended_early": 0, "with_crystalline_order": 0}, "run_times": ["a learned potential's quench at 7 K/ps in LAMMPS, 4 melts to a run, 4 runs (398 to 401 atoms): 3,681 to 4,680 s each on 4 vCPUs (AMD EPYC).", "a learned potential's quench of 6 small cells in LAMMPS (83 atoms): 289 s on 4 vCPUs (AMD EPYC).", "r²SCAN relaxation, 6 runs (78 to 83 atoms): 34 to 93 s each on 16 vCPUs (AMD EPYC, Intel Xeon).", "r²SCAN single point, 6 runs (78 to 83 atoms): 7 to 11 s each on 16 vCPUs (AMD EPYC, Intel Xeon).", "HSE06 single point, 6 runs (78 to 83 atoms): 17 to 22 s each on 16 vCPUs (AMD EPYC)."]}